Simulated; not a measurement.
{"formula": "AgAl5S8", "space_group": "F-43m", "property": "elastic stiffness", "method": {"name": "r²SCAN, from the stresses under strains of about 1% with the atoms relaxed, at 0 K", "program": "dft", "known_error": "In our tests of r²SCAN on semiconductors and insulators without moments, the bulk modulus was typically 6% from the measured one (167 crystals), and the shear modulus 4%, mostly too high (57)."}, "notes": ["The constants are the independent ones, in Voigt's notation.", "The first three moduli are a polycrystal's, as Hill's means of Reuss's and Voigt's bounds, and they give the sound speeds and the Debye temperature. The hydrostatic bulk modulus is a single crystal's, in the limit of zero pressure. The minimum conductivity is Cahill's estimate of what vibrations alone would carry in the same solid fully disordered, at high temperature, and isn't the crystal's.", "An elastically stable crystal can still have unstable vibrations.", "The remaining notes are on the crystal's structure and ground state.", "r²SCAN puts Cu's and Ag's filled d levels too high, so such a compound's gap is typically 0.6 to 1.1 eV too narrow, and can close."], "values": {"bulk_modulus_GPa": 91.6, "shear_modulus_GPa": 36.5, "young_modulus_GPa": 96.6, "poisson_ratio": 0.32, "elastically_stable": true, "elastic_constants_GPa": {"C11": 117, "C12": 78.6, "C44": 55.5}, "density_g_per_cm3": 3.2, "hydrostatic_bulk_modulus_GPa": 91.6, "bulk_modulus_bounds_GPa": [91.6, 91.6], "shear_modulus_bounds_GPa": [31.9, 41.1], "universal_anisotropy_index": 1.4, "bulk_over_shear_modulus": 2.51, "young_moduli_along_x_y_z_GPa": [54.5, 54.5, 54.5], "linear_compressibilities_along_x_y_z_per_TPa": [3.64, 3.64, 3.64], "longitudinal_sound_speed_km_per_s": 6.62, "transverse_sound_speed_km_per_s": 3.38, "mean_sound_speed_km_per_s": 3.78, "debye_temperature_K": 426, "minimum_lattice_thermal_conductivity_W_per_m_K": 1.1}, "measured": ["Measured on Ag0.5Al2.5S4 (alloy, spinel, Fd-3m): density 3.26 g/cm³ (X-ray density)."], "structure": {"cell": {"a": 10.12}, "sites": [["Ag", "4a", 0, 0, 0], ["Al", "4c", 0.25, 0.25, 0.25], ["Al", "16e", 0.6318, 0.6318, 0.6318], ["S", "16e", 0.3832, 0.3832, 0.3832], ["S", "16e", 0.8632, 0.8632, 0.8632]], "relaxed_in": "r²SCAN", "starting_structure": "a calculated one from the Materials Project"}, "ground_state": {"method": "r²SCAN", "program": "dft", "energy_above_hull_meV_per_atom": 27, "magnetic_order": "none"}, "run_times": {"this_property": ["r²SCAN relaxation in a fixed cell for the elastic constants, 3 runs (14 atoms, 4×4×4 k-mesh): from 15 s (1 step) to 36 s (4 steps) on 4 vCPUs, summing to 72 s."]}}